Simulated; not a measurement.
{"material": "Hf on AlGaAs₂(001)", "family": "semiconductors under one contact", "design": {"semiconductor": "AlGaAs2", "face": "(001)", "contact": "Hf"}, "name": "Hf on AlGaAs₂(001)", "semiconductor": "AlGaAs2", "semiconductor_face": "(001)", "contact": "Hf", "contact_structure": "hcp", "contact_space_group": "P6_3/mmc", "spin": "none, so any magnetic order is left out", "terminating_element": null, "segregated_element": null, "method": "Periodic cells of alternating semiconductor and contact, each with two interfaces and its own orientation of the contact, which takes the strain. The learned potential PET-MAD chose each cell's endings and arrangement. Our DFT code then relaxed all but the semiconductor's middle in r²SCAN (PAW, 480 eV). A barrier joins r²SCAN's Fermi level to the bulk's HSE06 band edges through the electrostatic potential in that middle, with spin–orbit coupling in the valence edge. It and the interface energy are means of the cell's two interfaces. The interface energy is against the bulk semiconductor and the strained contact, whose strain energy is the learned potential's, at the chemical potentials given, which are in the middle of any range that is left free, and against the pure element for any added atoms. That with no reservoir has each cell at the potentials that favour it least, of those that the two crystals allow with the difference between the two mixed elements held as given. A relaxation has settled once its forces are under 0.12 eV/Å and the next step promises under 0.03 eV, or once they are under 0.35 eV/Å and two steps have gained under 0.03 eV.", "check_against_measurements": {"summary": "The calculated electron barriers were compared with 84 published values, for cleanly laid metals and a few silicides on 16 semiconductors, and their difference between two semiconductors under one contact was 0.42 eV off (root mean square), or 0.38 eV without two partly finished cases. Diamond, SiC, GaN and ZnO were then set aside, as their barriers had been 0.6 to 1.2 eV off in separate checks of changing the contact, and on the other eleven it was 0.30 eV off, against 0.58 eV for predicting none, with barriers that were 0.16 eV too low on average, and nearly 0.4 eV on ZnS, ZnTe and CdTe. The difference between two contacts on one III–V crystal was worse than predicting none, and so was that between two nitrides or other such compounds on Si or Ge. On Ge, counting a later comparison, six of the seven contacts that were calculated under 0.35 eV measure 0.49 to 0.60. The ordered alloys, InAs, GaSb, AlSb, AlP, BP, BAs, BeTe, CdSe, the polar faces of CdS, compound contacts on any of these but Si and Ge, hole barriers, interface energies and the effect of changing the face are unchecked.", "properties": {"electron barrier": {"bar": "missed, with an error in a change of 0.42 eV, against a bar of 0.40 and 1.50 for predicting no change, once two partly finished cases are counted", "least_change_taken_as_resolved": "0.45 eV"}}, "failed": {"a barrier's change between two contacts on one III–V crystal": "an error in a change of 0.22 eV, against a bar of 0.40 and 0.17 for predicting no change", "a barrier's change between two nitrides or other such compounds on Si or Ge": "an error in a change of 0.36 eV, against a bar of 0.40 and 0.26 for predicting no change"}}, "notes": ["arsenic's chemical potential is against its layers as r²SCAN relaxed them, which lie much further apart than in grey arsenic", "every interface is clean and at 0 K; the search lets the outer 3 to 4 Å of each crystal mix, which for a reactive metal can take up most or all of the contact, as that may be only 11 Å thick", "the search is short and can miss the lowest arrangement, and the barriers have no image lowering or band bending", "the k-mesh is shifted to leave out the zone's centre, so states at a band's very edge aren't sampled; a negative barrier means that the Fermi level lies in the band, and its size is rough", "VASP supplied the band edges' small steps from the k-mesh to the true extrema, and the spin–orbit shift", "the two mixed elements' chemical potentials differ as the energies of formation of AlAs and GaAs do, or as nearly as the contact allows", "AlGaAs₂ is an ordered crystal, which stands for the alloy with equal parts", "a parent compound's calculated gap is 0.2 to 0.4 eV too narrow, so this crystal's is probably narrower than the real alloy's"], "caution": "Some of these results are doubtful; see the notes after them.", "electron_barrier_eV": 0.68, "hole_barrier_eV": 1.06, "hse06_band_gap_eV": 1.74, "interface_energy_J_per_m2": -0.48, "interface_energy_with_no_reservoir_J_per_m2": -0.22, "values_are": "means over the cells", "cells_without_a_result": 0, "barrier_standard_error_eV": 0.09, "barrier_standard_error_is": "from the difference between a cell's two interfaces", "chemical_potentials_against_the_elements_eV": {"Al": -0.79, "Ga": -0.45, "As": -0.45, "Hf": 0.0}, "cells": [{"contact_face": "(0001)", "contact_strains_percent": [5.2, -5.7], "area_angstrom2": 96.7, "formula": "Al24As55Ga25Hf77", "electron_barrier_eV": 0.82, "hole_barrier_eV": 0.92, "interface_energy_J_per_m2": -0.53, "rough_electron_barriers_at_the_semiconductors_upper_and_lower_faces_from_the_field_in_its_middle_eV": [1.02, 0.63], "k_mesh": [4, 2, 1], "largest_force_eV_per_angstrom": 0.053, "relaxation_settled": true, "thickest_mixed_layer_angstrom": 2.9, "contact_atoms": 77, "contact_atoms_over_3.6_angstrom_from_the_semiconductors": 45, "structure_from_the_learned_potential": {"lattice_angstrom": [[8.029, 0.0, 0.0], [0.0, 12.044, 0.0], [4.328, 5.02, 41.445]], "species": ["Hf", "Hf", "Hf", "Hf", "Hf", "Hf", "Hf", "Hf", "Hf", "Hf", "Hf", "Hf", "Hf", "Hf", "Hf", "Hf", "Hf", "Hf", "Hf", "Hf", "Hf", "Hf", "As", "As", "As", "As", "As", "As", "Al", "Hf", "Al", "Al", "Al", "Al", "Al", "As", "As", "As", "As", "As", "As", "Ga", "Ga", "Ga", "Ga", "Ga", "Ga", "As", "As", "As", "As", "As", "As", "Al", "Al", "Al", "Al", "Al", "Al", "As", "As", "As", "As", "As", "As", "Ga", "Ga", "Ga", "Ga", "Ga", "Ga", "As", "As", "As", "As", "As", "As", "Al", "Al", "Al", "Al", "Al", "Al", "As", "As", "As", "As", "As", "As", "Ga", "Ga", "Ga", "Ga", "Ga", "Ga", "As", "As", "As", "As", "As", "As", "Al", "Al", "Al", "Al", "Al", "Al", "As", "As", "As", "As", "As", "As", "Ga", "Ga", "Ga", "Ga", "Ga", "Hf", "As", "Hf", "Ga", "Hf", "As", "Ga", "Hf", "Hf", "Hf", "Hf", "Hf", "Hf", "Hf", "As", "As", "As", "As", "As", "Hf", "Hf", "Hf", "Hf", "Hf", "Hf", "Hf", "Hf", "Hf", "Hf", "Hf", "Hf", "Hf", "Hf", "Hf", "Hf", "Hf", "Hf", "Hf", "Hf", "Hf", "Hf", "Hf", "Hf", "Hf", "Hf", "Hf", "Hf", "Hf", "Hf", "Hf", "Hf", "Hf", "Hf", "Hf", "Hf", "Hf", "Hf", "Hf", "Hf", "Hf", "Hf", "Hf", "Hf"], "cartesian_positions_angstrom": [[7.994, 9.46, -16.112], [0.685, 0.839, -15.978], [2.939, 10.698, -16.044], [2.157, 7.397, -15.965], [3.642, 1.83, -15.934], [7.309, 6.187, -15.816], [1.492, 4.022, -15.908], [4.39, 5.208, -15.833], [5.171, 8.386, -15.802], [6.524, 2.968, -15.852], [5.875, 11.648, -15.801], [0.929, 10.913, -13.74], [3.235, 8.954, -13.587], [0.28, 7.827, -13.466], [4.554, 3.343, -13.429], [7.724, 4.334, -13.405], [1.726, 2.124, -13.423], [2.444, 5.656, -13.494], [3.929, 0.053, -13.441], [6.872, 1.172, -13.371], [5.432, 6.583, -13.225], [6.109, 9.969, -13.116], [2.065, 3.928, -11.493], [1.776, 0.141, -11.491], [6.006, 4.208, -11.366], [2.367, 7.534, -11.51], [6.668, 8.08, -11.199], [5.719, 12.071, -11.193], [3.75, 10.319, -11.163], [0.922, 9.668, -10.96], [5.928, 2.166, -9.935], [1.902, 2.033, -9.948], [2.114, 5.796, -9.874], [6.112, 6.071, -9.83], [6.136, 10.078, -9.694], [3.922, 10.004, -8.641], [3.93, 2.03, -8.552], [7.949, 2.048, -8.533], [0.098, 6.005, -8.486], [4.087, 5.978, -8.474], [0.181, 10.091, -8.452], [3.998, -0.013, -7.172], [3.989, 8.018, -7.127], [4.019, 3.984, -7.045], [8.034, 4.017, -7.063], [8.025, 0.056, -7.062], [0.022, 8.043, -7.076], [5.992, -0.002, -5.701], [6.031, 4.007, -5.66], [6.012, 8.035, -5.704], [2.025, 0.007, -5.687], [2.008, 4.011, -5.657], [2.019, 8.035, -5.669], [6.022, 10.037, -4.256], [6.022, 2.007, -4.256], [6.022, 6.022, -4.256], [2.007, 10.037, -4.256], [2.007, 2.007, -4.256], [2.007, 6.022, -4.256], [0.0, 10.037, -2.844], [0.0, 2.007, -2.844], [0.0, 6.022, -2.844], [4.015, 10.037, -2.844], [4.015, 2.007, -2.844], [4.015, 6.022, -2.844], [0.0, 0.0, -1.422], [8.029, 4.015, -1.422], [8.029, 8.029, -1.422], [4.015, 12.044, -1.422], [4.015, 4.015, -1.422], [4.015, 8.029, -1.422], [6.022, 0.0, 0.0], [6.022, 4.015, 0.0], [6.022, 8.029, 0.0], [2.007, 0.0, 0.0], [2.007, 4.015, 0.0], [2.007, 8.029, 0.0], [6.022, 10.037, 1.411], [6.022, 2.007, 1.411], [6.022, 6.022, 1.411], [2.007, 10.037, 1.411], [2.007, 2.007, 1.411], [2.007, 6.022, 1.411], [0.0, 10.037, 2.822], [0.0, 2.007, 2.822], [0.0, 6.022, 2.822], [4.015, 10.037, 2.822], [4.015, 2.007, 2.822], [4.015, 6.022, 2.822], [0.0, 0.0, 4.245], [8.029, 4.015, 4.245], [8.029, 8.029, 4.245], [4.015, 12.044, 4.245], [4.015, 4.015, 4.245], [4.015, 8.029, 4.245], [6.017, -0.051, 5.642], [6.032, 3.991, 5.703], [6.026, 7.936, 5.7], [2.005, 0.117, 5.628], [2.008, 4.015, 5.718], [2.003, 8.041, 5.689], [1.932, 10.156, 6.94], [5.858, 9.967, 7.018], [6.026, 1.941, 7.051], [2.094, 6.026, 7.117], [6.18, 5.95, 7.189], [1.99, 2.029, 7.192], [7.914, 10.334, 8.223], [3.832, 9.992, 8.43], [4.048, 1.811, 8.482], [4.12, 5.949, 8.584], [7.944, 2.076, 8.628], [0.202, 6.027, 8.687], [0.545, 8.858, 9.956], [3.76, 8.056, 9.935], [7.51, -0.009, 9.971], [3.876, 11.721, 10.137], [7.697, 3.774, 10.473], [5.313, 2.028, 10.726], [6.047, 8.795, 10.702], [2.558, 5.467, 10.759], [5.391, 4.981, 10.785], [7.665, 6.587, 11.225], [2.555, 2.705, 11.277], [1.431, 10.949, 11.429], [1.932, 8.235, 12.192], [0.239, 1.184, 12.475], [6.112, 10.932, 12.483], [5.015, 7.412, 12.703], [3.251, 0.555, 12.811], [0.994, 4.136, 12.976], [4.198, 3.894, 13.085], [7.56, 8.643, 13.262], [5.761, 1.652, 13.379], [6.576, 5.256, 13.353], [3.769, 9.85, 13.422], [2.741, 6.116, 13.635], [1.04, 10.626, 14.332], [0.149, 6.741, 15.034], [7.159, 3.428, 15.268], [1.515, 1.519, 15.286], [5.985, 9.138, 15.377], [6.756, 0.2, 15.457], [3.039, 8.138, 15.449], [5.052, 5.846, 15.528], [4.333, 2.328, 15.658], [3.794, 11.309, 15.685], [2.244, 4.51, 15.746], [3.173, 6.293, 17.972], [8.239, 5.072, 17.85], [5.332, 4.002, 17.963], [3.941, 9.377, 18.014], [8.989, 8.43, 17.641], [6.174, 7.32, 17.897], [4.762, 0.699, 18.083], [1.618, 11.571, 17.726], [6.792, 10.487, 18.028], [2.488, 2.681, 18.059], [7.619, 1.875, 17.91], [5.046, 5.845, 20.443], [2.134, 4.673, 20.443], [7.232, 3.612, 20.43], [5.747, 9.064, 20.512], [2.819, 7.977, 20.527], [7.987, 6.916, 20.36], [6.516, 0.306, 20.489], [3.558, 11.255, 20.478], [8.702, 10.132, 20.369], [4.322, 2.498, 20.538], [1.381, 1.352, 20.49], [3.206, 6.148, 22.994], [8.364, 5.115, 22.913], [5.422, 4.018, 22.945], [3.947, 9.424, 23.021], [9.035, 8.374, 22.969], [6.149, 7.228, 22.974], [4.664, 0.592, 22.976], [1.761, 11.614, 23.005], [6.89, 10.54, 23.003], [2.442, 2.874, 23.009], [7.578, 1.768, 22.961]]}, "structure_relaxed_in_r2scan": {"lattice_angstrom": [[8.029, 0.0, 0.0], [0.0, 12.044, 0.0], [4.428, 5.027, 41.377]], "species": ["Hf", "Hf", "Hf", "Hf", "Hf", "Hf", "Hf", "Hf", "Hf", "Hf", "Hf", "Hf", "Hf", "Hf", "Hf", "Hf", "Hf", "Hf", "Hf", "Hf", "Hf", "Hf", "As", "As", "As", "As", "As", "As", "Al", "Hf", "Al", "Al", "Al", "Al", "Al", "As", "As", "As", "As", "As", "As", "Ga", "Ga", "Ga", "Ga", "Ga", "Ga", "As", "As", "As", "As", "As", "As", "Al", "Al", "Al", "Al", "Al", "Al", "As", "As", "As", "As", "As", "As", "Ga", "Ga", "Ga", "Ga", "Ga", "Ga", "As", "As", "As", "As", "As", "As", "Al", "Al", "Al", "Al", "Al", "Al", "As", "As", "As", "As", "As", "As", "Ga", "Ga", "Ga", "Ga", "Ga", "Ga", "As", "As", "As", "As", "As", "As", "Al", "Al", "Al", "Al", "Al", "Al", "As", "As", "As", "As", "As", "As", "Ga", "Ga", "Ga", "Ga", "Ga", "Hf", "As", "Hf", "Ga", "Hf", "As", "Ga", "Hf", "Hf", "Hf", "Hf", "Hf", "Hf", "Hf", "As", "As", "As", "As", "As", "Hf", "Hf", "Hf", "Hf", "Hf", "Hf", "Hf", "Hf", "Hf", "Hf", "Hf", "Hf", "Hf", "Hf", "Hf", "Hf", "Hf", "Hf", "Hf", "Hf", "Hf", "Hf", "Hf", "Hf", "Hf", "Hf", "Hf", "Hf", "Hf", "Hf", "Hf", "Hf", "Hf", "Hf", "Hf", "Hf", "Hf", "Hf", "Hf", "Hf", "Hf", "Hf", "Hf", "Hf"], "cartesian_positions_angstrom": [[7.899, 9.346, -16.189], [0.676, 0.876, -15.952], [3.04, 10.67, -16.092], [2.099, 7.397, -15.977], [3.643, 1.804, -15.826], [7.245, 6.154, -15.814], [1.466, 4.048, -15.87], [4.383, 5.149, -15.772], [5.092, 8.266, -15.805], [6.533, 2.924, -15.721], [5.89, 11.669, -15.744], [0.862, 10.867, -13.929], [3.158, 8.96, -13.642], [0.268, 7.789, -13.5], [4.563, 3.316, -13.351], [7.733, 4.435, -13.36], [1.688, 2.224, -13.492], [2.45, 5.716, -13.52], [3.786, -0.05, -13.333], [6.861, 1.06, -13.264], [5.439, 6.58, -13.211], [6.089, 9.965, -13.159], [2.076, 3.977, -11.489], [1.347, 0.346, -11.661], [6.028, 4.184, -11.308], [2.305, 7.624, -11.507], [6.689, 8.089, -11.217], [5.526, 12.035, -11.154], [3.692, 10.088, -11.099], [0.856, 9.864, -11.122], [5.933, 2.12, -9.927], [1.895, 2.054, -9.996], [2.109, 5.856, -9.9], [6.122, 6.095, -9.83], [6.16, 10.061, -9.674], [3.989, 9.961, -8.59], [3.914, 2.01, -8.557], [7.964, 2.053, -8.529], [0.106, 6.015, -8.477], [4.082, 5.987, -8.474], [0.251, 10.094, -8.495], [4.015, -0.024, -7.173], [4.01, 7.999, -7.097], [4.008, 3.98, -7.069], [8.03, 4.02, -7.061], [8.045, 0.043, -7.089], [0.034, 8.065, -7.102], [6.009, -0.001, -5.702], [6.018, 4.006, -5.662], [6.037, 8.031, -5.691], [2.034, 0.004, -5.686], [2.007, 4.012, -5.656], [2.019, 8.035, -5.662], [6.022, 10.037, -4.256], [6.022, 2.007, -4.256], [6.022, 6.022, -4.256], [2.007, 10.037, -4.256], [2.007, 2.007, -4.256], [2.007, 6.022, -4.256], [0.0, 10.037, -2.844], [0.0, 2.007, -2.844], [0.0, 6.022, -2.844], [4.015, 10.037, -2.844], [4.015, 2.007, -2.844], [4.015, 6.022, -2.844], [0.0, 0.0, -1.422], [8.029, 4.015, -1.422], [8.029, 8.029, -1.422], [4.015, 12.044, -1.422], [4.015, 4.015, -1.422], [4.015, 8.029, -1.422], [6.022, 0.0, 0.0], [6.022, 4.015, 0.0], [6.022, 8.029, 0.0], [2.007, 0.0, 0.0], [2.007, 4.015, 0.0], [2.007, 8.029, 0.0], [6.022, 10.037, 1.411], [6.022, 2.007, 1.411], [6.022, 6.022, 1.411], [2.007, 10.037, 1.411], [2.007, 2.007, 1.411], [2.007, 6.022, 1.411], [0.0, 10.037, 2.822], [0.0, 2.007, 2.822], [0.0, 6.022, 2.822], [4.015, 10.037, 2.822], [4.015, 2.007, 2.822], [4.015, 6.022, 2.822], [0.0, 0.0, 4.245], [8.029, 4.015, 4.245], [8.029, 8.029, 4.245], [4.015, 12.044, 4.245], [4.015, 4.015, 4.245], [4.015, 8.029, 4.245], [6.018, -0.031, 5.631], [6.028, 4.018, 5.685], [6.016, 7.953, 5.676], [2.009, 0.117, 5.628], [2.004, 4.01, 5.717], [2.007, 8.044, 5.666], [1.943, 10.149, 6.95], [5.895, 9.984, 7.018], [6.036, 1.971, 7.047], [2.067, 6.034, 7.116], [6.145, 5.983, 7.186], [1.993, 2.021, 7.218], [7.938, 10.322, 8.256], [3.864, 9.986, 8.428], [4.086, 1.851, 8.484], [4.081, 5.929, 8.573], [7.931, 2.071, 8.65], [0.156, 6.175, 8.624], [0.562, 8.667, 9.856], [3.791, 8.033, 9.944], [7.394, -0.025, 9.998], [3.912, 11.724, 10.107], [7.764, 3.644, 10.63], [5.393, 1.982, 10.751], [6.1, 8.722, 10.676], [2.592, 5.428, 10.797], [5.408, 4.92, 10.823], [7.704, 6.482, 11.258], [2.559, 2.709, 11.195], [1.279, 10.908, 11.453], [1.922, 8.223, 12.191], [0.116, 1.138, 12.615], [6.113, 10.882, 12.46], [5.024, 7.344, 12.652], [3.101, 0.578, 12.685], [1.025, 4.004, 13.063], [4.195, 3.859, 13.125], [7.539, 8.617, 13.255], [5.57, 1.447, 13.453], [6.619, 5.193, 13.391], [3.796, 9.803, 13.381], [2.729, 6.106, 13.634], [1.073, 10.608, 14.356], [0.196, 6.764, 15.021], [7.13, 3.412, 15.384], [1.489, 1.559, 15.308], [6.02, 9.141, 15.372], [6.853, 0.182, 15.535], [3.119, 8.107, 15.467], [5.059, 5.777, 15.552], [4.312, 2.407, 15.743], [3.915, 11.384, 15.529], [2.293, 4.563, 15.821], [3.204, 6.333, 17.99], [8.228, 5.04, 17.906], [5.358, 3.969, 18.075], [3.988, 9.478, 17.96], [9.045, 8.44, 17.614], [6.199, 7.376, 17.872], [4.719, 0.634, 18.051], [1.671, 11.579, 17.63], [6.837, 10.423, 18.018], [2.488, 2.734, 18.156], [7.635, 1.851, 17.966], [5.153, 5.891, 20.42], [2.262, 4.764, 20.482], [7.362, 3.623, 20.486], [5.798, 9.059, 20.491], [2.894, 7.995, 20.518], [8.069, 6.99, 20.298], [6.532, 0.203, 20.427], [3.573, 11.163, 20.468], [8.754, 10.104, 20.313], [4.402, 2.438, 20.585], [1.424, 1.246, 20.492], [3.301, 6.223, 22.981], [8.449, 5.255, 22.863], [5.445, 4.078, 22.925], [3.986, 9.399, 23.016], [9.103, 8.395, 22.918], [6.242, 7.287, 22.921], [4.652, 0.504, 22.888], [1.781, 11.556, 22.95], [6.945, 10.503, 22.946], [2.35, 2.897, 22.949], [7.535, 1.687, 22.847]]}}, {"contact_face": "(10-10)", "contact_strains_percent": [5.3, -5.1], "area_angstrom2": 80.6, "formula": "Al20As46Ga20Hf54", "electron_barrier_eV": 0.74, "hole_barrier_eV": 1.0, "interface_energy_J_per_m2": -0.45, "rough_electron_barriers_at_the_semiconductors_upper_and_lower_faces_from_the_field_in_its_middle_eV": [0.58, 0.9], "k_mesh": [6, 2, 1], "largest_force_eV_per_angstrom": 0.118, "relaxation_settled": true, "thickest_mixed_layer_angstrom": 3.0, "contact_atoms": 54, "contact_atoms_over_3.6_angstrom_from_the_semiconductors": 23, "structure_from_the_learned_potential": {"lattice_angstrom": [[4.015, 4.015, 0.0], [-12.044, 8.029, 0.0], [2.06, -2.768, 38.282]], "species": ["Hf", "Hf", "Hf", "Hf", "Hf", "Hf", "Hf", "Hf", "Hf", "Hf", "As", "Hf", "Hf", "As", "As", "As", "Hf", "Hf", "As", "As", "Hf", "Al", "Al", "Al", "Al", "Al", "As", "As", "As", "As", "As", "Ga", "Ga", "Ga", "Ga", "Ga", "As", "As", "As", "As", "As", "Al", "Al", "Al", "Al", "Al", "As", "As", "As", "As", "As", "Ga", "Ga", "Ga", "Ga", "Ga", "As", "As", "As", "As", "As", "Al", "Al", "Al", "Al", "Al", "As", "As", "As", "As", "As", "Ga", "Ga", "Ga", "Ga", "Ga", "As", "As", "As", "As", "As", "Al", "Al", "Al", "Al", "Al", "As", "As", "As", "As", "As", "Ga", "Ga", "Ga", "Ga", "Ga", "Hf", "Hf", "As", "Hf", "Hf", "Hf", "Hf", "Hf", "Hf", "As", "As", "Hf", "As", "As", "Hf", "Hf", "Hf", "Hf", "Hf", "Hf", "Hf", "Hf", "Hf", "Hf", "Hf", "Hf", "Hf", "Hf", "Hf", "Hf", "Hf", "Hf", "Hf", "Hf", "Hf", "Hf", "Hf", "Hf", "Hf", "Hf", "Hf", "Hf", "Hf", "Hf"], "cartesian_positions_angstrom": [[0.776, 4.673, -15.386], [-3.086, 5.68, -15.37], [-6.104, 6.19, -15.004], [3.748, 4.24, -14.859], [-9.243, 7.236, -14.726], [-7.243, 9.238, -14.416], [-4.234, 8.248, -14.122], [1.88, 2.187, -13.834], [-0.722, 6.93, -14.009], [-1.586, 3.461, -13.984], [-6.185, 4.538, -12.515], [1.313, 4.782, -12.481], [-3.691, 5.792, -12.462], [-0.247, 1.793, -12.373], [-5.499, 9.694, -12.265], [-8.866, 8.717, -12.094], [-6.778, 7.105, -12.124], [-7.584, 11.339, -11.973], [-1.182, 5.172, -11.75], [-3.204, 3.286, -11.638], [-4.225, 8.082, -10.509], [1.754, 2.974, -10.335], [-5.987, 5.645, -9.847], [-2.179, 1.756, -9.84], [-1.948, 6.619, -9.809], [-6.866, 8.72, -9.413], [-8.007, 10.895, -9.356], [-0.029, 2.282, -8.685], [-8.46, 5.749, -8.493], [-3.997, 6.005, -8.415], [-0.058, 6.115, -8.351], [0.058, 0.225, -7.288], [-8.039, 7.966, -7.285], [-0.025, 4.08, -7.051], [-4.103, 7.947, -6.923], [-3.989, 4.025, -6.96], [-10.027, 8.049, -5.787], [-2.027, 8.04, -5.634], [-6.146, 7.99, -5.628], [2.073, 4.029, -5.748], [-1.983, 4.023, -5.602], [-6.022, 10.037, -4.256], [-2.007, 6.022, -4.256], [-6.022, 6.022, -4.256], [-10.037, 10.037, -4.256], [-2.007, 2.007, -4.256], [-8.029, 6.022, -2.844], [0.0, 6.022, -2.844], [-4.015, 6.022, -2.844], [-8.029, 10.037, -2.844], [0.0, 2.007, -2.844], [-8.029, 8.029, -1.422], [-4.015, 4.015, -1.422], [-4.015, 8.029, -1.422], [0.0, 0.0, -1.422], [0.0, 4.015, -1.422], [-10.037, 8.029, 0.0], [-2.007, 8.029, 0.0], [-6.022, 8.029, 0.0], [2.007, 4.015, 0.0], [-2.007, 4.015, 0.0], [-6.022, 10.037, 1.411], [-2.007, 6.022, 1.411], [-6.022, 6.022, 1.411], [-10.037, 10.037, 1.411], [-2.007, 2.007, 1.411], [-8.029, 6.022, 2.822], [0.0, 6.022, 2.822], [-4.015, 6.022, 2.822], [-8.029, 10.037, 2.822], [0.0, 2.007, 2.822], [-8.029, 8.029, 4.245], [-4.015, 4.015, 4.245], [-4.015, 8.029, 4.245], [0.0, 0.0, 4.245], [0.0, 4.015, 4.245], [-10.049, 8.009, 5.691], [-1.982, 8.004, 5.658], [-6.015, 8.06, 5.714], [1.979, 4.021, 5.7], [-2.003, 4.018, 5.659], [-2.033, 2.039, 7.062], [-1.986, 6.003, 7.057], [-5.958, 5.997, 7.03], [-10.044, 10.018, 7.072], [-6.056, 10.066, 7.188], [-7.927, 5.781, 8.412], [-0.034, 2.046, 8.518], [-8.135, 10.034, 8.551], [-3.961, 5.887, 8.542], [-0.023, 6.13, 8.6], [-4.0, 7.859, 9.993], [3.444, 4.075, 10.031], [0.514, 4.051, 10.011], [-4.46, 4.154, 10.262], [-7.361, 6.712, 10.591], [-1.946, 2.476, 10.537], [-1.873, 5.67, 10.665], [-9.915, 7.151, 10.996], [-8.514, 9.473, 11.135], [-5.85, 8.712, 12.143], [-2.921, 8.128, 12.493], [0.237, 4.334, 12.732], [-3.653, 3.932, 12.793], [-11.414, 8.34, 12.807], [-1.461, 2.098, 13.166], [2.273, 2.673, 13.076], [-8.115, 6.923, 13.222], [-1.727, 5.91, 13.569], [-5.239, 6.315, 13.538], [-7.958, 9.546, 14.62], [-4.778, 8.729, 15.065], [-5.581, 4.153, 15.254], [0.687, 2.425, 15.214], [-2.308, 3.397, 15.335], [-10.041, 7.574, 15.668], [-6.912, 6.872, 15.984], [2.805, 4.342, 15.484], [-0.222, 5.31, 15.872], [-3.507, 6.078, 15.822], [-6.398, 9.272, 17.744], [-3.239, 8.436, 17.81], [-9.395, 9.973, 17.497], [-0.866, 2.864, 17.75], [-4.024, 3.695, 17.843], [-11.586, 8.146, 18.428], [-8.382, 7.172, 18.689], [1.323, 4.702, 18.49], [-1.962, 5.686, 18.582], [-5.238, 6.455, 18.605], [-8.115, 9.694, 20.238], [-4.811, 8.719, 20.642], [0.862, 2.407, 20.495], [-2.369, 3.268, 20.355], [-5.676, 4.234, 20.641], [2.808, 4.457, 21.306], [-10.117, 7.597, 21.223], [-0.293, 5.276, 21.169], [-3.379, 5.977, 21.418], [-7.107, 7.008, 21.561]]}, "structure_relaxed_in_r2scan": {"lattice_angstrom": [[4.015, 4.015, 0.0], [-12.044, 8.029, 0.0], [2.142, -2.756, 38.262]], "species": ["Hf", "Hf", "Hf", "Hf", "Hf", "Hf", "Hf", "Hf", "Hf", "Hf", "As", "Hf", "Hf", "As", "As", "As", "Hf", "Hf", "As", "As", "Hf", "Al", "Al", "Al", "Al", "Al", "As", "As", "As", "As", "As", "Ga", "Ga", "Ga", "Ga", "Ga", "As", "As", "As", "As", "As", "Al", "Al", "Al", "Al", "Al", "As", "As", "As", "As", "As", "Ga", "Ga", "Ga", "Ga", "Ga", "As", "As", "As", "As", "As", "Al", "Al", "Al", "Al", "Al", "As", "As", "As", "As", "As", "Ga", "Ga", "Ga", "Ga", "Ga", "As", "As", "As", "As", "As", "Al", "Al", "Al", "Al", "Al", "As", "As", "As", "As", "As", "Ga", "Ga", "Ga", "Ga", "Ga", "Hf", "Hf", "As", "Hf", "Hf", "Hf", "Hf", "Hf", "Hf", "As", "As", "Hf", "As", "As", "Hf", "Hf", "Hf", "Hf", "Hf", "Hf", "Hf", "Hf", "Hf", "Hf", "Hf", "Hf", "Hf", "Hf", "Hf", "Hf", "Hf", "Hf", "Hf", "Hf", "Hf", "Hf", "Hf", "Hf", "Hf", "Hf", "Hf", "Hf", "Hf", "Hf"], "cartesian_positions_angstrom": [[0.69, 4.618, -15.384], [-3.134, 5.734, -15.391], [-6.127, 6.076, -14.9], [3.658, 4.256, -14.838], [-9.229, 7.186, -14.806], [-7.327, 9.305, -14.328], [-4.378, 8.25, -14.059], [1.877, 2.152, -13.807], [-0.785, 6.921, -14.007], [-1.668, 3.459, -14.019], [-6.257, 4.498, -12.486], [1.233, 4.73, -12.486], [-3.772, 5.811, -12.44], [-0.336, 1.801, -12.413], [-5.571, 9.708, -12.209], [-8.94, 8.656, -12.063], [-6.82, 7.069, -12.058], [-7.646, 11.372, -11.947], [-1.268, 5.118, -11.667], [-3.257, 3.278, -11.602], [-4.227, 8.149, -10.45], [1.768, 2.872, -10.395], [-5.956, 5.619, -9.814], [-2.151, 1.671, -9.85], [-1.966, 6.665, -9.738], [-6.922, 8.708, -9.402], [-8.045, 10.88, -9.324], [-0.019, 2.251, -8.7], [-8.728, 5.787, -8.482], [-3.979, 5.97, -8.398], [-0.034, 6.109, -8.345], [0.059, 0.207, -7.267], [-8.017, 7.908, -7.259], [-0.028, 4.061, -7.066], [-4.126, 7.969, -6.981], [-3.981, 4.0, -6.925], [-10.016, 8.052, -5.764], [-2.049, 8.045, -5.648], [-6.124, 7.991, -5.596], [2.063, 4.029, -5.74], [-1.969, 4.02, -5.594], [-6.022, 10.037, -4.256], [-2.007, 6.022, -4.256], [-6.022, 6.022, -4.256], [-10.037, 10.037, -4.256], [-2.007, 2.007, -4.256], [-8.029, 6.022, -2.844], [0.0, 6.022, -2.844], [-4.015, 6.022, -2.844], [-8.029, 10.037, -2.844], [0.0, 2.007, -2.844], [-8.029, 8.029, -1.422], [-4.015, 4.015, -1.422], [-4.015, 8.029, -1.422], [0.0, 0.0, -1.422], [0.0, 4.015, -1.422], [-10.037, 8.029, 0.0], [-2.007, 8.029, 0.0], [-6.022, 8.029, 0.0], [2.007, 4.015, 0.0], [-2.007, 4.015, 0.0], [-6.022, 10.037, 1.411], [-2.007, 6.022, 1.411], [-6.022, 6.022, 1.411], [-10.037, 10.037, 1.411], [-2.007, 2.007, 1.411], [-8.029, 6.022, 2.822], [0.0, 6.022, 2.822], [-4.015, 6.022, 2.822], [-8.029, 10.037, 2.822], [0.0, 2.007, 2.822], [-8.029, 8.029, 4.245], [-4.015, 4.015, 4.245], [-4.015, 8.029, 4.245], [0.0, 0.0, 4.245], [0.0, 4.015, 4.245], [-10.044, 8.027, 5.679], [-1.991, 7.981, 5.639], [-6.018, 8.059, 5.703], [1.984, 4.041, 5.684], [-2.002, 4.021, 5.643], [-2.01, 2.058, 7.064], [-2.004, 5.989, 7.067], [-6.002, 5.971, 7.007], [-10.03, 10.048, 7.066], [-6.034, 10.081, 7.179], [-7.941, 5.75, 8.413], [-0.002, 2.087, 8.501], [-8.114, 10.092, 8.516], [-4.006, 5.834, 8.489], [-0.024, 6.174, 8.583], [-4.186, 7.796, 9.917], [3.479, 4.11, 10.057], [0.49, 4.09, 10.016], [-4.603, 4.216, 10.273], [-7.168, 6.974, 10.391], [-1.958, 2.533, 10.424], [-1.911, 5.647, 10.608], [-9.888, 7.1, 10.975], [-8.5, 9.479, 11.082], [-5.814, 8.658, 12.076], [-2.838, 8.121, 12.306], [0.338, 4.509, 12.769], [-3.663, 3.808, 12.751], [-11.24, 8.376, 12.818], [-1.312, 2.146, 13.018], [2.339, 2.792, 12.999], [-8.104, 6.939, 13.173], [-1.794, 5.892, 13.46], [-5.281, 6.339, 13.448], [-8.035, 9.561, 14.602], [-4.761, 8.748, 15.008], [-5.719, 4.224, 15.104], [0.697, 2.489, 15.14], [-2.219, 3.315, 15.216], [-10.024, 7.538, 15.639], [-6.919, 6.938, 15.989], [2.867, 4.375, 15.542], [-0.361, 5.434, 15.8], [-3.504, 6.027, 15.705], [-6.424, 9.329, 17.726], [-3.247, 8.441, 17.7], [-9.43, 9.931, 17.481], [-0.815, 2.904, 17.678], [-3.977, 3.686, 17.824], [-11.654, 8.162, 18.453], [-8.372, 7.149, 18.693], [1.345, 4.703, 18.448], [-2.007, 5.754, 18.621], [-5.271, 6.484, 18.565], [-8.113, 9.707, 20.202], [-4.726, 8.701, 20.65], [0.892, 2.422, 20.497], [-2.241, 3.226, 20.269], [-5.708, 4.233, 20.6], [2.834, 4.461, 21.406], [-10.088, 7.583, 21.192], [-0.294, 5.348, 21.126], [-3.394, 5.909, 21.425], [-7.061, 7.023, 21.546]]}}, {"contact_face": "(10-10)", "contact_strains_percent": [6.5, -6.2], "area_angstrom2": 64.5, "formula": "Al16As36Ga15Hf34", "electron_barrier_eV": 0.57, "hole_barrier_eV": 1.17, "interface_energy_J_per_m2": -0.42, "rough_electron_barriers_at_the_semiconductors_upper_and_lower_faces_from_the_field_in_its_middle_eV": [0.42, 0.72], "depth_of_the_deepest_atom_whose_bonding_differs_from_the_bulks_angstrom": 4.0, "k_mesh": [6, 2, 1], "largest_force_eV_per_angstrom": 0.065, "relaxation_settled": true, "thickest_mixed_layer_angstrom": 3.0, "contact_atoms": 34, "contact_atoms_over_3.6_angstrom_from_the_semiconductors": 11, "structure_from_the_learned_potential": {"lattice_angstrom": [[4.015, 4.015, 0.0], [-8.029, 8.029, 0.0], [3.642, -4.124, 34.532]], "species": ["Hf", "Hf", "Hf", "Hf", "As", "Hf", "As", "Hf", "Hf", "Hf", "As", "Hf", "Hf", "As", "Hf", "Al", "Al", "Al", "Al", "As", "As", "As", "As", "Ga", "Ga", "Ga", "Ga", "As", "As", "As", "As", "Al", "Al", "Al", "Al", "As", "As", "As", "As", "Ga", "Ga", "Ga", "Ga", "As", "As", "As", "As", "Al", "Al", "Al", "Al", "As", "As", "As", "As", "Ga", "Ga", "Ga", "Ga", "As", "As", "As", "As", "Al", "Al", "Al", "Al", "As", "As", "As", "As", "Hf", "Ga", "Ga", "Ga", "As", "As", "Hf", "Hf", "As", "As", "Hf", "Hf", "Hf", "Hf", "Hf", "Hf", "Hf", "Hf", "Hf", "Hf", "Hf", "Hf", "Hf", "Hf", "Hf", "Hf", "Hf", "Hf", "Hf", "Hf"], "cartesian_positions_angstrom": [[-1.6, 1.753, -15.152], [-6.741, 9.203, -15.006], [-3.908, 8.502, -14.523], [-0.558, 6.863, -14.632], [-1.65, 8.71, -13.055], [-1.343, 3.87, -13.192], [0.997, 5.285, -12.886], [2.665, 3.039, -12.894], [-3.313, 6.11, -12.773], [-6.145, 7.518, -12.519], [0.222, 1.726, -12.48], [-0.392, 6.957, -11.399], [-3.504, 8.951, -11.183], [-2.242, 4.456, -10.807], [0.416, 3.949, -10.54], [3.66, 3.805, -10.465], [-6.009, 9.598, -10.208], [-5.483, 6.722, -10.049], [-2.46, 6.648, -9.614], [-0.06, 1.858, -8.832], [-0.045, 6.15, -8.769], [-3.892, 9.861, -8.6], [-4.193, 6.058, -8.123], [0.0, 4.029, -7.312], [-4.003, 11.986, -7.184], [0.057, 7.922, -7.024], [-4.036, 8.1, -6.869], [-1.959, 8.017, -5.612], [-6.103, 8.055, -5.627], [1.985, 4.013, -5.786], [-1.917, 3.996, -5.72], [-2.007, 6.022, -4.256], [-2.007, 10.037, -4.256], [2.007, 2.007, -4.256], [2.007, 6.022, -4.256], [0.0, 6.022, -2.844], [-4.015, 6.022, -2.844], [-4.015, 10.037, -2.844], [0.0, 2.007, -2.844], [0.0, 8.029, -1.422], [-4.015, 8.029, -1.422], [0.0, 0.0, -1.422], [0.0, 4.015, -1.422], [-2.007, 8.029, 0.0], [-6.022, 8.029, 0.0], [2.007, 4.015, 0.0], [-2.007, 4.015, 0.0], [-2.007, 6.022, 1.411], [-2.007, 10.037, 1.411], [2.007, 2.007, 1.411], [2.007, 6.022, 1.411], [0.0, 6.022, 2.822], [-4.015, 6.022, 2.822], [-4.015, 10.037, 2.822], [0.0, 2.007, 2.822], [0.0, 8.029, 4.245], [-4.015, 8.029, 4.245], [0.0, 0.0, 4.245], [0.0, 4.015, 4.245], [-2.026, 8.025, 5.734], [-6.018, 7.967, 5.666], [2.005, 4.016, 5.704], [-1.997, 4.069, 5.638], [-6.068, 9.958, 7.029], [-1.994, 2.107, 7.027], [-2.015, 5.998, 7.131], [-6.039, 6.023, 7.154], [0.073, 5.874, 8.445], [-0.025, 2.085, 8.496], [-4.008, 5.777, 8.58], [-4.15, 10.27, 8.562], [1.701, 3.977, 9.453], [-4.116, 8.004, 9.472], [0.514, 6.448, 10.732], [-0.34, 1.274, 10.833], [-2.38, 8.233, 11.311], [-5.78, 7.624, 11.325], [-3.896, 5.416, 11.354], [-4.212, 10.389, 11.366], [1.402, 3.252, 12.04], [-1.532, 4.459, 12.038], [1.982, 5.859, 13.0], [-1.038, 6.89, 13.191], [-7.072, 8.896, 13.314], [-4.067, 7.885, 13.47], [-2.073, 9.91, 13.734], [-0.061, 3.89, 14.32], [-5.058, 10.903, 14.308], [-3.114, 4.959, 14.26], [-0.57, 1.394, 15.983], [-5.685, 8.307, 15.966], [0.548, 6.392, 15.863], [-2.444, 7.507, 15.947], [-1.51, 4.41, 16.99], [1.405, 3.477, 17.173], [-4.495, 5.478, 16.809], [-3.704, 10.395, 16.956], [2.143, 6.033, 19.019], [-7.023, 8.874, 18.786], [-0.912, 6.937, 18.584], [-4.086, 7.876, 18.665]]}, "structure_relaxed_in_r2scan": {"lattice_angstrom": [[4.015, 4.015, 0.0], [-8.029, 8.029, 0.0], [3.743, -4.027, 34.554]], "species": ["Hf", "Hf", "Hf", "Hf", "As", "Hf", "As", "Hf", "Hf", "Hf", "As", "Hf", "Hf", "As", "Hf", "Al", "Al", "Al", "Al", "As", "As", "As", "As", "Ga", "Ga", "Ga", "Ga", "As", "As", "As", "As", "Al", "Al", "Al", "Al", "As", "As", "As", "As", "Ga", "Ga", "Ga", "Ga", "As", "As", "As", "As", "Al", "Al", "Al", "Al", "As", "As", "As", "As", "Ga", "Ga", "Ga", "Ga", "As", "As", "As", "As", "Al", "Al", "Al", "Al", "As", "As", "As", "As", "Hf", "Ga", "Ga", "Ga", "As", "As", "Hf", "Hf", "As", "As", "Hf", "Hf", "Hf", "Hf", "Hf", "Hf", "Hf", "Hf", "Hf", "Hf", "Hf", "Hf", "Hf", "Hf", "Hf", "Hf", "Hf", "Hf", "Hf", "Hf"], "cartesian_positions_angstrom": [[-1.785, 1.56, -14.972], [-6.822, 9.221, -15.061], [-3.992, 8.477, -14.56], [-0.549, 6.837, -14.616], [-1.67, 8.765, -13.097], [-1.012, 3.977, -13.305], [1.14, 5.298, -12.478], [2.569, 2.908, -12.92], [-3.23, 6.075, -12.884], [-6.208, 7.457, -12.535], [0.149, 1.604, -12.589], [-0.366, 7.109, -11.446], [-3.668, 8.894, -11.276], [-2.135, 4.464, -10.931], [0.384, 4.044, -10.104], [3.578, 3.657, -10.5], [-6.199, 9.513, -10.28], [-5.65, 6.552, -10.03], [-2.538, 6.621, -9.756], [-0.366, 1.642, -9.012], [-0.136, 6.39, -8.874], [-4.016, 9.838, -8.615], [-4.209, 6.07, -8.168], [0.094, 3.995, -7.337], [-4.055, 11.996, -7.191], [0.044, 7.971, -7.016], [-4.056, 8.081, -6.89], [-1.981, 8.026, -5.612], [-6.123, 8.048, -5.637], [1.997, 4.013, -5.701], [-1.894, 4.0, -5.729], [-2.007, 6.022, -4.256], [-2.007, 10.037, -4.256], [2.007, 2.007, -4.256], [2.007, 6.022, -4.256], [0.0, 6.022, -2.844], [-4.015, 6.022, -2.844], [-4.015, 10.037, -2.844], [0.0, 2.007, -2.844], [0.0, 8.029, -1.422], [-4.015, 8.029, -1.422], [0.0, 0.0, -1.422], [0.0, 4.015, -1.422], [-2.007, 8.029, 0.0], [-6.022, 8.029, 0.0], [2.007, 4.015, 0.0], [-2.007, 4.015, 0.0], [-2.007, 6.022, 1.411], [-2.007, 10.037, 1.411], [2.007, 2.007, 1.411], [2.007, 6.022, 1.411], [0.0, 6.022, 2.822], [-4.015, 6.022, 2.822], [-4.015, 10.037, 2.822], [0.0, 2.007, 2.822], [0.0, 8.029, 4.245], [-4.015, 8.029, 4.245], [0.0, 0.0, 4.245], [0.0, 4.015, 4.245], [-2.021, 8.04, 5.728], [-6.015, 7.967, 5.648], [2.003, 4.016, 5.672], [-2.002, 4.076, 5.63], [-6.064, 9.955, 7.015], [-2.01, 2.095, 7.01], [-2.01, 6.011, 7.14], [-6.037, 6.042, 7.177], [0.08, 5.897, 8.452], [-0.037, 2.068, 8.474], [-3.991, 5.853, 8.591], [-4.166, 10.358, 8.542], [1.657, 3.927, 9.449], [-4.129, 8.081, 9.503], [0.592, 6.489, 10.731], [-0.323, 1.241, 10.785], [-2.399, 8.272, 11.39], [-5.749, 7.533, 11.323], [-3.903, 5.324, 11.385], [-4.242, 10.38, 11.394], [1.323, 3.172, 11.985], [-1.577, 4.36, 12.07], [2.015, 5.751, 12.974], [-1.076, 6.775, 13.164], [-7.057, 8.792, 13.285], [-4.058, 7.692, 13.462], [-2.172, 9.84, 13.924], [-0.067, 3.901, 14.351], [-5.137, 10.954, 14.324], [-3.16, 4.869, 14.3], [-0.532, 1.389, 15.964], [-5.649, 8.434, 15.937], [0.554, 6.359, 15.945], [-2.416, 7.365, 15.95], [-1.52, 4.392, 17.018], [1.44, 3.456, 17.185], [-4.67, 5.512, 16.792], [-3.621, 10.455, 16.901], [2.222, 6.049, 18.992], [-6.926, 8.848, 18.789], [-0.842, 6.956, 18.543], [-4.111, 7.89, 18.459]]}}, {"contact_face": "(10-10)", "contact_strains_percent": [5.3, -5.2], "area_angstrom2": 96.7, "formula": "Al24As55Ga24Hf65", "electron_barrier_eV": 0.58, "hole_barrier_eV": 1.16, "interface_energy_J_per_m2": -0.5, "rough_electron_barriers_at_the_semiconductors_upper_and_lower_faces_from_the_field_in_its_middle_eV": [0.4, 0.76], "depth_of_the_deepest_atom_whose_bonding_differs_from_the_bulks_angstrom": 4.3, "k_mesh": [4, 2, 1], "largest_force_eV_per_angstrom": 0.08, "relaxation_settled": true, "thickest_mixed_layer_angstrom": 3.7, "contact_atoms": 65, "contact_atoms_over_3.6_angstrom_from_the_semiconductors": 27, "structure_from_the_learned_potential": {"lattice_angstrom": [[8.029, 0.0, 0.0], [0.0, 12.044, 0.0], [2.078, 0.95, 38.082]], "species": ["Hf", "Hf", "Hf", "Hf", "Hf", "Hf", "As", "As", "As", "As", "Hf", "Hf", "Hf", "Hf", "Hf", "Hf", "Hf", "Hf", "Hf", "As", "As", "As", "Hf", "Al", "Al", "Al", "Al", "Al", "Al", "As", "As", "As", "As", "As", "As", "Ga", "Ga", "Ga", "Ga", "Ga", "Ga", "As", "As", "As", "As", "As", "As", "Al", "Al", "Al", "Al", "Al", "Al", "As", "As", "As", "As", "As", "As", "Ga", "Ga", "Ga", "Ga", "Ga", "Ga", "As", "As", "As", "As", "As", "As", "Al", "Al", "Al", "Al", "Al", "Al", "As", "As", "As", "As", "As", "As", "Ga", "Ga", "Ga", "Ga", "Ga", "Ga", "As", "As", "As", "As", "As", "As", "Al", "Al", "Al", "Al", "Al", "Al", "As", "As", "As", "As", "As", "As", "Hf", "Ga", "Ga", "Ga", "Ga", "Ga", "Hf", "Hf", "As", "As", "Hf", "Hf", "As", "Hf", "Hf", "As", "As", "As", "Ga", "Hf", "Hf", "Hf", "Hf", "Hf", "Hf", "Hf", "Hf", "Hf", "Hf", "Hf", "Hf", "Hf", "Hf", "Hf", "Hf", "Hf", "Hf", "Hf", "Hf", "Hf", "Hf", "Hf", "Hf", "Hf", "Hf", "Hf", "Hf", "Hf", "Hf", "Hf", "Hf", "Hf", "Hf", "Hf", "Hf", "Hf", "Hf", "Hf", "Hf", "Hf", "Hf"], "cartesian_positions_angstrom": [[5.447, 3.448, -15.287], [5.589, 9.163, -15.602], [0.051, 7.475, -15.617], [2.934, 5.664, -15.145], [3.078, 11.501, -14.522], [7.877, 1.633, -14.408], [0.689, 5.927, -13.398], [4.498, 4.638, -13.08], [0.835, 11.428, -13.02], [3.959, 9.055, -13.278], [2.144, 3.272, -13.177], [5.996, 6.89, -13.386], [6.218, 10.662, -13.054], [4.935, 1.65, -12.874], [1.086, 8.781, -13.169], [2.948, 6.742, -12.083], [7.09, 3.913, -12.345], [3.129, 10.972, -11.436], [0.104, 1.195, -11.254], [7.005, 8.399, -11.379], [5.633, 12.108, -10.86], [1.36, 4.012, -10.748], [4.034, 4.309, -10.507], [2.868, 1.695, -10.679], [6.461, 5.976, -10.282], [1.478, 8.765, -10.338], [2.005, 6.249, -9.51], [6.111, 2.54, -9.918], [6.09, 9.977, -9.724], [3.834, 10.019, -8.788], [0.159, 1.927, -8.611], [4.259, 6.048, -8.456], [4.091, 2.162, -8.526], [-0.076, 6.069, -8.331], [8.173, 9.983, -8.505], [0.019, 3.931, -7.149], [4.042, 12.004, -7.208], [3.924, 8.146, -7.149], [4.051, 4.052, -6.969], [0.066, -0.001, -7.11], [7.932, 8.083, -6.984], [6.043, -0.018, -5.734], [6.089, 3.99, -5.646], [5.907, 8.061, -5.653], [2.068, 0.007, -5.698], [1.992, 4.018, -5.67], [1.97, 8.027, -5.664], [6.022, 10.037, -4.256], [6.022, 2.007, -4.256], [6.022, 6.022, -4.256], [2.007, 10.037, -4.256], [2.007, 2.007, -4.256], [2.007, 6.022, -4.256], [0.0, 10.037, -2.844], [0.0, 2.007, -2.844], [0.0, 6.022, -2.844], [4.015, 10.037, -2.844], [4.015, 2.007, -2.844], [4.015, 6.022, -2.844], [0.0, 0.0, -1.422], [8.029, 4.015, -1.422], [8.029, 8.029, -1.422], [4.015, 12.044, -1.422], [4.015, 4.015, -1.422], [4.015, 8.029, -1.422], [6.022, 0.0, 0.0], [6.022, 4.015, 0.0], [6.022, 8.029, 0.0], [2.007, 0.0, 0.0], [2.007, 4.015, 0.0], [2.007, 8.029, 0.0], [6.022, 10.037, 1.411], [6.022, 2.007, 1.411], [6.022, 6.022, 1.411], [2.007, 10.037, 1.411], [2.007, 2.007, 1.411], [2.007, 6.022, 1.411], [0.0, 10.037, 2.822], [0.0, 2.007, 2.822], [0.0, 6.022, 2.822], [4.015, 10.037, 2.822], [4.015, 2.007, 2.822], [4.015, 6.022, 2.822], [0.0, 0.0, 4.245], [8.029, 4.015, 4.245], [8.029, 8.029, 4.245], [4.015, 12.044, 4.245], [4.015, 4.015, 4.245], [4.015, 8.029, 4.245], [6.008, 0.036, 5.672], [5.999, 3.989, 5.732], [6.011, 7.994, 5.686], [2.031, 0.016, 5.697], [2.022, 4.036, 5.665], [2.014, 7.976, 5.664], [1.9, 9.986, 7.002], [6.074, 10.052, 6.997], [1.978, 2.069, 7.063], [5.939, 6.004, 7.131], [2.016, 5.998, 7.12], [6.05, 1.972, 7.189], [7.995, 5.97, 8.379], [4.032, 9.994, 8.434], [7.967, 10.269, 8.564], [0.041, 1.835, 8.655], [3.941, 6.008, 8.718], [3.947, 2.055, 8.709], [2.155, 11.982, 9.014], [5.222, 0.052, 9.452], [0.537, 8.061, 9.42], [3.063, 8.093, 9.806], [0.481, 3.953, 9.85], [2.99, 4.225, 10.252], [7.595, 0.148, 10.919], [4.807, 9.827, 11.225], [6.877, 7.78, 11.274], [2.08, 11.099, 11.485], [3.021, 1.594, 11.46], [4.569, 6.626, 11.664], [5.139, 4.053, 11.863], [7.562, 5.163, 12.116], [1.497, 8.552, 12.13], [2.063, 6.039, 12.336], [0.537, 2.468, 12.24], [5.004, 0.164, 12.486], [7.351, 10.163, 12.672], [6.182, 2.24, 13.438], [2.966, 3.903, 13.516], [1.002, 0.237, 13.897], [3.423, 10.31, 13.924], [6.289, 8.039, 14.016], [0.607, 6.199, 14.696], [3.447, 7.267, 14.536], [5.732, 5.146, 14.518], [6.203, 11.366, 14.807], [3.661, 1.228, 14.874], [0.782, 9.278, 14.993], [0.461, 3.267, 14.901], [7.535, 7.549, 17.129], [7.497, 1.26, 16.691], [4.841, 9.313, 16.596], [2.542, 4.969, 16.455], [5.073, 3.171, 16.641], [2.181, 11.251, 16.712], [7.398, 10.504, 17.58], [7.728, 4.303, 17.488], [4.82, 0.277, 17.63], [2.379, 7.988, 17.386], [4.974, 6.28, 17.376], [2.183, 2.185, 17.5], [5.997, 8.608, 19.486], [6.342, 2.349, 19.478], [3.436, 10.309, 19.447], [1.095, 6.019, 19.385], [3.67, 4.171, 19.258], [0.828, 0.226, 19.555], [6.021, 11.556, 20.414], [6.218, 5.344, 20.098], [3.546, 1.266, 20.307], [0.845, 9.087, 19.767], [3.642, 7.146, 20.219], [1.112, 3.177, 20.486], [4.735, 9.607, 22.188], [4.753, 3.326, 22.091], [2.322, 11.549, 22.406], [7.655, 7.246, 21.696], [2.374, 5.289, 22.408], [7.678, 1.251, 22.329]]}, "structure_relaxed_in_r2scan": {"lattice_angstrom": [[8.029, 0.0, 0.0], [0.0, 12.044, 0.0], [1.919, 0.841, 38.173]], "species": ["Hf", "Hf", "Hf", "Hf", "Hf", "Hf", "As", "As", "As", "As", "Hf", "Hf", "Hf", "Hf", "Hf", "Hf", "Hf", "Hf", "Hf", "As", "As", "As", "Hf", "Al", "Al", "Al", "Al", "Al", "Al", "As", "As", "As", "As", "As", "As", "Ga", "Ga", "Ga", "Ga", "Ga", "Ga", "As", "As", "As", "As", "As", "As", "Al", "Al", "Al", "Al", "Al", "Al", "As", "As", "As", "As", "As", "As", "Ga", "Ga", "Ga", "Ga", "Ga", "Ga", "As", "As", "As", "As", "As", "As", "Al", "Al", "Al", "Al", "Al", "Al", "As", "As", "As", "As", "As", "As", "Ga", "Ga", "Ga", "Ga", "Ga", "Ga", "As", "As", "As", "As", "As", "As", "Al", "Al", "Al", "Al", "Al", "Al", "As", "As", "As", "As", "As", "As", "Hf", "Ga", "Ga", "Ga", "Ga", "Ga", "Hf", "Hf", "As", "As", "Hf", "Hf", "As", "Hf", "Hf", "As", "As", "As", "Ga", "Hf", "Hf", "Hf", "Hf", "Hf", "Hf", "Hf", "Hf", "Hf", "Hf", "Hf", "Hf", "Hf", "Hf", "Hf", "Hf", "Hf", "Hf", "Hf", "Hf", "Hf", "Hf", "Hf", "Hf", "Hf", "Hf", "Hf", "Hf", "Hf", "Hf", "Hf", "Hf", "Hf", "Hf", "Hf", "Hf", "Hf", "Hf", "Hf", "Hf", "Hf", "Hf"], "cartesian_positions_angstrom": [[5.578, 3.496, -15.302], [5.683, 9.212, -15.586], [0.184, 7.457, -15.631], [2.997, 5.751, -15.198], [3.202, 11.538, -14.513], [7.886, 1.648, -14.426], [0.814, 5.938, -13.386], [4.565, 4.687, -13.128], [0.908, 11.48, -13.079], [4.036, 9.096, -13.31], [2.214, 3.272, -13.184], [6.093, 6.936, -13.406], [6.269, 10.788, -13.088], [5.025, 1.725, -12.868], [1.15, 8.815, -13.201], [3.024, 6.824, -12.058], [7.168, 3.933, -12.358], [3.165, 11.0, -11.462], [0.109, 1.188, -11.272], [7.068, 8.439, -11.364], [5.618, 12.132, -10.831], [1.353, 3.886, -10.752], [4.023, 4.341, -10.592], [2.927, 1.687, -10.696], [6.439, 6.029, -10.346], [1.463, 8.79, -10.338], [2.029, 6.206, -9.533], [6.089, 2.547, -9.943], [6.094, 9.992, -9.737], [3.849, 10.028, -8.755], [0.152, 1.923, -8.608], [4.293, 6.042, -8.463], [4.088, 2.15, -8.516], [-0.08, 6.072, -8.369], [8.172, 9.998, -8.49], [0.004, 3.939, -7.169], [4.064, 12.013, -7.202], [3.915, 8.126, -7.163], [4.036, 4.059, -6.992], [0.071, 0.004, -7.097], [7.929, 8.079, -6.996], [6.048, -0.014, -5.704], [6.078, 3.992, -5.65], [5.903, 8.054, -5.654], [2.079, 0.007, -5.687], [1.977, 4.022, -5.671], [1.966, 8.027, -5.66], [6.022, 10.037, -4.256], [6.022, 2.007, -4.256], [6.022, 6.022, -4.256], [2.007, 10.037, -4.256], [2.007, 2.007, -4.256], [2.007, 6.022, -4.256], [0.0, 10.037, -2.844], [0.0, 2.007, -2.844], [0.0, 6.022, -2.844], [4.015, 10.037, -2.844], [4.015, 2.007, -2.844], [4.015, 6.022, -2.844], [0.0, 0.0, -1.422], [8.029, 4.015, -1.422], [8.029, 8.029, -1.422], [4.015, 12.044, -1.422], [4.015, 4.015, -1.422], [4.015, 8.029, -1.422], [6.022, 0.0, 0.0], [6.022, 4.015, 0.0], [6.022, 8.029, 0.0], [2.007, 0.0, 0.0], [2.007, 4.015, 0.0], [2.007, 8.029, 0.0], [6.022, 10.037, 1.411], [6.022, 2.007, 1.411], [6.022, 6.022, 1.411], [2.007, 10.037, 1.411], [2.007, 2.007, 1.411], [2.007, 6.022, 1.411], [0.0, 10.037, 2.822], [0.0, 2.007, 2.822], [0.0, 6.022, 2.822], [4.015, 10.037, 2.822], [4.015, 2.007, 2.822], [4.015, 6.022, 2.822], [0.0, 0.0, 4.245], [8.029, 4.015, 4.245], [8.029, 8.029, 4.245], [4.015, 12.044, 4.245], [4.015, 4.015, 4.245], [4.015, 8.029, 4.245], [6.009, 0.035, 5.662], [5.987, 4.01, 5.712], [5.994, 8.008, 5.676], [2.042, 0.02, 5.701], [2.028, 4.041, 5.644], [2.023, 7.96, 5.641], [1.965, 9.958, 6.984], [6.072, 10.055, 7.017], [2.04, 2.105, 7.075], [5.841, 6.02, 7.143], [2.034, 5.989, 7.123], [6.035, 1.993, 7.165], [7.958, 6.05, 8.254], [4.046, 9.968, 8.469], [8.042, 10.286, 8.478], [0.054, 1.892, 8.554], [3.872, 5.89, 8.799], [4.008, 2.113, 8.737], [2.242, 12.019, 9.012], [5.15, 0.104, 9.689], [0.557, 8.086, 9.413], [3.072, 8.033, 9.829], [0.256, 4.059, 9.704], [2.677, 4.144, 10.529], [7.693, 0.16, 10.732], [4.714, 9.85, 11.267], [6.852, 7.818, 11.205], [2.028, 11.037, 11.503], [3.02, 1.552, 11.635], [4.632, 6.547, 11.687], [5.295, 4.005, 11.959], [7.656, 5.143, 12.11], [1.424, 8.515, 12.194], [2.123, 6.062, 12.384], [0.402, 2.307, 12.154], [4.946, 0.13, 12.755], [7.233, 10.277, 12.585], [6.194, 2.215, 13.665], [3.204, 4.037, 13.606], [0.906, 0.107, 13.895], [3.358, 10.304, 13.979], [6.32, 8.055, 13.916], [0.671, 6.235, 14.698], [3.478, 7.242, 14.6], [5.887, 5.22, 14.614], [6.147, 11.212, 14.957], [3.499, 1.198, 14.968], [0.742, 9.267, 15.027], [0.732, 3.155, 14.816], [7.421, 7.489, 17.054], [7.485, 1.223, 16.669], [4.775, 9.231, 16.691], [2.442, 4.977, 16.568], [4.954, 3.175, 16.634], [2.108, 11.216, 16.818], [7.339, 10.448, 17.664], [7.654, 4.206, 17.417], [4.774, 0.251, 17.667], [2.264, 7.982, 17.413], [4.909, 6.195, 17.479], [2.153, 2.154, 17.641], [6.008, 8.517, 19.519], [6.29, 2.312, 19.486], [3.411, 10.261, 19.482], [0.992, 6.028, 19.395], [3.634, 4.135, 19.397], [0.764, 0.222, 19.594], [5.972, 11.485, 20.42], [6.209, 5.274, 20.138], [3.503, 1.202, 20.376], [0.822, 9.107, 19.909], [3.581, 7.1, 20.245], [1.031, 3.147, 20.52], [4.659, 9.562, 22.227], [4.789, 3.301, 22.126], [2.226, 11.463, 22.439], [7.59, 7.208, 21.751], [2.342, 5.201, 22.507], [7.595, 1.174, 22.346]]}}], "notes_on_the_results": {"notes": ["in cells 1, 2, 3 and 4 the two interfaces together are rich in the semiconductor's anions, as the search could choose among a face's endings and add atoms; a real contact with fewer to draw on could have another barrier", "in all of its cells the two crystals have mixed, so the interface isn't abrupt: the barrier there is that of the mixed layer found, and not of the contact's own crystal and face, and the interface energy includes the heat of that reaction, as far as this thin cell and short search let it go", "the search could add or remove atoms at the chemical potentials given, as if from a reservoir, and the interface energy includes what that gained; had the two crystals been their only source, with pure elements left over or the alloy's proportions shifted, the same cells would give −0.22 J/m², or less if those elements reacted in turn", "along (001) this ordered alloy is a stack of pure planes, and the search tried only three of each face's four endings, so which parent compound's layer meets the contact, and a surplus of up to a plane, may come from that limit or from only a slight preference"]}, "run_times": ["structure search with the learned potential PET-MAD, 6 runs (79 to 181 atoms): 260 to 719 s each on 16 vCPUs (AMD EPYC, Intel Xeon).", "r²SCAN relaxation in our DFT code (181 atoms): 994 s on 60 vCPUs (Intel Xeon).", "r²SCAN single point in our DFT code (181 atoms): 982 s on 60 vCPUs (Intel Xeon).", "r²SCAN relaxation in our DFT code, 3 runs (101 to 168 atoms): 329 to 1,107 s each on 16 vCPUs (Intel Xeon).", "r²SCAN single point in our DFT code, 2 runs (101 to 140 atoms): 161 to 508 s each on 16 vCPUs (Intel Xeon).", "r²SCAN single point in our DFT code (168 atoms): 304 s on 60 vCPUs (Intel Xeon)."]}